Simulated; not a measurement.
{"formula": "RbLiZn2O3", "space_group": "P4_2/mnm", "property": "refractive index and optical absorption", "method": {"name": "r²SCAN by independent particles, moved to HSE06's gap, without excitons, local fields, phonons or spin–orbit coupling", "program": "dft", "known_error": "In our tests on 54 crystals with direct gaps over 1.2 eV, it missed the refractive index measured below the gap by 3% on average, while Abbe numbers were about a quarter too high, and absorption near the edge was often only half the measured."}, "notes": ["The onsets share the error of HSE06's gap. In our tests on 31 oxides and halides of Zn, Cd, Ga, In, Ge, Sn or Sb, HSE06's gap was nearly always narrower than the measured one, by 0.55 eV on average.", "The remaining notes are on the crystal's structure and ground state.", "The gap in r²SCAN is typically 20 to 30% too narrow, by our tests."], "structure": {"cell": {"a": 10.308, "c": 3.419}, "sites": [["Rb", "4f", 0.1095, 0.1095, 0], ["Li", "4g", 0.2015, 0.7985, 0], ["Zn", "8i", 0.1718, 0.4271, 0], ["O", "4f", 0.3583, 0.3583, 0], ["O", "8i", 0.1545, 0.6143, 0]], "relaxed_in": "r²SCAN", "starting_structure": "a measured one from the Crystallography Open Database"}, "values": {"refractive_index_at_long_wavelengths": 1.82, "electronic_permittivity": 3.3, "refractive_index_at_589_nm": 1.86, "birefringence_at_long_wavelengths": 0.001, "birefringence_at_589_nm": 0.001, "abbe_number": 26, "onset_of_direct_absorption_at_1_per_μm_eV": 3.67, "onset_above_band_gap_eV": 0.02, "onset_of_direct_absorption_at_10_per_μm_eV": 4.34, "direct_absorption_at_589_nm_per_μm": 0, "efficiency_of_an_ideal_solar_cell_0.5_μm_thick_by_direct_absorption_percent": 0.6}, "ground_state": {"method": "r²SCAN", "program": "dft", "energy_above_hull_meV_per_atom": 0, "magnetic_order": "none"}, "notes_on_the_results": {"notes": ["Every transition is moved up by 1.12 eV, which makes the least direct gap 3.65 eV, as in HSE06. That is also its band gap.", "The transition across r²SCAN's least direct gap, at Γ, is allowed: its Kane energy 2|p|²/m is 3.00 eV, as a mean over polarisations (4.5 across c and 0.00 along c). That is summed over the 2 transitions within about 0.03 eV of the lowest. Another strong transition lies only 0.06 eV higher, and isn't counted.", "The polarisations' onsets lie close together: their spread, from where one reaches 1 per μm to where all do, is 0.06 eV.", "Up to 11 eV, the mean ε₂, smoothed, has peaks of 1.2 at 4.9 eV, 2.5 at 7.8 eV and 2.6 at 10.5 eV."]}, "run_times": {"this_property": ["HSE06 single point (28 atoms, 32 k-points): 40 s on 16 vCPUs (AMD EPYC).", "r²SCAN single point with independent-particle optics, 2 runs (28 atoms, 72 k-points): 27 s (1 k-point for the optics, 43 empty bands) and 11 min (80 empty bands) on 4 vCPUs (AMD EPYC).", "Together these used 55 vCPU-minutes."]}}